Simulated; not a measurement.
{"formula": "BaSr2O3", "space_group": "Immm", "property": "point defect", "of": {"defect": "interstitial H"}, "method": {"name": "r²SCAN supercell at one k-point, searched from several starting structures in PBEsol, relaxed in VASP, given its energies by single points in our DFT code, corrected for its size, and set against HSE06's band edges", "program": "VASP 6.6.1 for the supercells' structures, with our DFT code for their energies, our DFT code for the band edges and the permittivity, and pydefect 0.10.1 for the correction", "known_error": "Hydrogen's levels were 0.07 eV from measured ones on average in eight semiconductors, though in wide gaps it came out deep where a shallow state is also seen; formation energies were 0.5 eV off for Schottky and Frenkel pairs, nearly all in halides, and a like calculation of neutral oxygen vacancies was 0.8 eV off. All those tests but the oxygen vacancies' had VASP's energies for the supercells, and not our DFT code's. The cells weren't relaxed again in our DFT code, which would usually change the energies only slightly."}, "notes": ["Charges from +1 to −1 were calculated, in a supercell of 54 atoms whose images lie 11.2 Å apart. There, at one mean-value k-point, away from Γ, VASP relaxed twelve defect structures with PBEsol, and then, with r²SCAN, the best at each charge that the defect held. A relaxation stops, often at its first step in the second functional, once it is predicted to gain under 4 meV more in the first or 8 meV in the second, and that gain is counted. One that runs out of steps may have up to 50 meV left. The size correction (after Kumagai and Oba) uses a static permittivity of 24 to 33 by axis.", "Only its likeliest places were calculated, so a lower one may have been missed. Only the nearest neighbours are listed, so longer bonds may be left out. HSE06 often makes so wide a gap too narrow, by a few tenths of an eV or, in the widest, by over 2 eV, so levels may lie further from one edge or both than is given, and one just inside the true gap may be missed. The edges' error also passes into the formation energies of charged states, and of those with a shallow or localised carrier.", "The remaining notes are on the crystal's structure and ground state.", "The gap in r²SCAN is typically 20 to 30% too narrow, by our tests."], "caution": "Some of these results are doubtful; see the notes after them.", "structure": {"cell": {"a": 3.726, "b": 5.301, "c": 11.267}, "sites": [["Ba", "2a", 0, 0, 0], ["Sr", "4i", 0, 0, 0.3316], ["O", "2d", 0.5, 0, 0.5], ["O", "4j", 0.5, 0, 0.1783]], "relaxed_in": "r²SCAN", "starting_structure": "a calculated one from the Alexandria database"}, "values": {"host_band_gap_eV": 3.92, "stable_charges": [1, -1], "transition_levels": [{"charges": "+1/-1", "above_valence_band_eV": 2.86, "below_conduction_band_eV": 1.06}], "formation_energy_with_fermi_level_at_valence_band_top_eV": {"+1": -1.14, "-1": 4.57}, "formation_energy_with_fermi_level_in_mid_gap_eV": 0.82, "growth_for_these_energies": {"favours_the_defect": "most", "chemical_potentials_from_elements_at_0_K_eV": {"H": -0.71}, "in_equilibrium_with": ["H₂ gas at 1000 K and 1 bar"]}}, "ground_state": {"method": "r²SCAN", "program": "our DFT code", "energy_above_hull_meV_per_atom": 25, "magnetic_order": "none"}, "notes_on_the_results": {"notes": ["Aligned by the mean electrostatic potential, HSE06's valence-band top lies 0.75 eV below r²SCAN's, and its conduction-band bottom 0.34 eV above r²SCAN's, whose gap is 2.84 eV with the supercell's settings. Unless it is said below, a deep level stays put while those edges move, so its depth changes by that edge's shift.", "The formation energies and levels are from single points in our DFT code with r²SCAN, at the same k-point, on the structures that VASP relaxed: the perfect cell's and the defect's at charges of +1, 0 and −1, and also as the trapped electron distorts it. The elements' energies are our DFT code's too, as the chemical potentials are. The structures, the spins and the orbitals that decide which states count are VASP's. So are r²SCAN's own gap and band edges above.", "The level (+1/−1) takes more than one electron at once (negative U), and there the charge 0 lies 0.78 eV higher with its electron self-trapped (and its self-interaction taken out).", "At a charge of +1, it has 1 O at 0.95 Å. At a charge of −1, it has 2 Sr at 2.23 Å, 2 Ba at 2.32 Å and 4 O at 2.52 to 2.65 Å.", "These further numbers aren't settled. The distortion that traps the electron costs 2.04 eV, so that its light would peak at 1.60 eV.", "With the Fermi level at the valence-band top, the formation energy is 2.50 eV at a charge of 0. By these runs that charge is never stable.", "H₂ is taken as no richer than at 1000 K and 1 bar, and all else is at 0 K. Steam and hydrogen's other gaseous compounds are counted only as solids at 0 K, so in a crystal that hydrogen reduces easily the true formation energy is higher. With the Fermi level less than 1.14 eV above the valence-band top its energy is below zero, so it would form until it had pushed the Fermi level back.", "Another form of this crystal is 4 meV per atom lower, so this one may be unstable to a distortion that this supercell can't hold."]}, "run_times": {"this_property": ["Our DFT code, r²SCAN single point (6 atoms, 72 k-points): 7 s on 4 vCPUs (AMD EPYC).", "Our DFT code, HSE06 single point with band energies (6 atoms, 72 k-points, bands at 1 k-point): 9 s on 16 vCPUs (AMD EPYC).", "Our DFT code, r²SCAN single point with band energies (6 atoms, 243 k-points, bands at 4 k-points): 8 s on 4 vCPUs (AMD EPYC).", "Our DFT code, r²SCAN DFPT Γ-point phonons, permittivity and Born charges with their ground state (6 atoms, 135 k-points, further k-points of its own for the field's response): 19 s on 16 vCPUs (AMD EPYC).", "pydefect, finite-size charge corrections, 19 runs: 2 to 4 s each on 4 vCPUs, summing to 55 s.", "Our DFT code, r²SCAN single point, 5 runs (1 k-point): from 38 s (55 atoms, charged cell) to 74 s (55 atoms, spin-polarised) on 4 vCPUs (Intel Xeon), summing to 3.9 min.", "Our DFT code, r²SCAN single point with band energies (6 atoms, 243 k-points, bands at 19 k-points): 20 s on 4 vCPUs (Intel Xeon).", "Its runs, timed or not, include those on the perfect crystal, and any on an element, but not those behind its hull of competing phases."]}}